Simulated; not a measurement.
{"material": "amorphous Pr₀.₉Hf₀.₁O₁.₅₅ on InGaAs₂", "family": "amorphous insulators on silicon, germanium and other cubic channels", "design": {"channel": "InGaAs2", "host": "Pr", "guest": "Hf", "share": 0.1, "nitrogen": 0}, "what": "one periodic stack of amorphous Pr₀.₉Hf₀.₁O₁.₅₅ and InGaAs₂(001), with two interfaces", "formula": "Ga24Hf5In24Pr46As40O91", "method": "A stack is periodic, with two abrupt interfaces on InGaAs₂(001), and has no native oxide, interlayer, hydrogen or fixed charge. Both of the channel's faces end in Ga and In. The insulator has just enough extra anions to take the electrons of the faces' cut bonds. The channel is an unstrained, ordered cell of eight atoms, and not a random alloy. The insulator was melted and quenched between the faces by the learned potential PET-MAD, with every mass set to 25 u, under restraints that keep the channel whole, its back bonds free of anions, the anions apart and the film unpolarised. Then r²SCAN relaxed it for up to about eight steps at one k-point, with the channel's inner planes held, and lined up the two sides by the potentials at their atoms. The insulator's edges are medians over 6 cells of the glass alone, which PET-MAD quenched and r²SCAN relaxed. They are from PBE0 with 1/ε∞ of exact exchange, in one snapshot of PET-MAD's zero-point and 300 K vibrations. The channel's edges are HSE06's at r²SCAN's lattice, with the valence edge raised as spin–orbit coupling raises r²SCAN's. The code is our DFT code, but for the channel's lattice and spin–orbit shift and the glass's ε∞, which are VASP's.", "check_against_measurements": {"summary": "This method failed its check, against internal photoemission from one group on 12 channels and photoemission from seven groups on silicon. Between channels, a change in the insulator's conduction edge over the channel's valence edge was 0.68 eV off (root mean square), where 0.5 was allowed and predicting no change gives 0.70. A change of insulator was 0.69 eV off for electrons, against 0.64, and 0.87 for holes, against 0.92. Without silica, both were about twice as far off as predicting no change. Against internal photoemission, the conduction edges of insulators other than silica lay 0.5 eV too low on silicon, on average, and 0.5 eV too high on germanium. Barriers for holes were 0.7 eV too high on average, and Al₂O₃'s and HfO₂'s on silicon 0.9 to 2.3 eV too high. Nine of the alloy channels weren't compared, SiGe among them. The channel's gap, which the barrier for electrons subtracts, is unchecked, as are the density, the permittivity and the bonds.", "properties": {}}, "known_limit": "Where our DFT code holds a lanthanide's 4f shell in the core, it uses pslibrary's PAW files with an added f projector. That projector was set by agreement with VASP, so a repeat in VASP isn't wholly independent.", "caveats": ["The potential feels no long-range field, and it sets where the ions near the interface end up, and so the interface's dipole. Melting eight pairs again in r²SCAN moved their mean barriers by up to 0.7 eV, and the standard errors leave that out.", "A stack has a gap if r²SCAN gives it over 0.3 eV at its one k-point. The others are averaged in, and the mean is unsound if they are the majority.", "The learned potential treated Pr as La. DFT has Pr with its 4f shell in the core, so the edges leave out any 4f levels.", "By our own rule, a cell is partly crystallised if its cations' strongest Bragg peak is over half a perfect crystal's. Glassy ones have 0.15 to 0.4 of it, and some lie between.", "The hybrid's gaps of these glasses can miss those of real films by about 2 eV either way. Silica's is 9.9 eV against a measured 8.9 (Afanas'ev and Stesmans, 2000)."], "this_stack": {"electron_barrier_ev": 2.345, "hole_barrier_ev": 1.979, "r2scan_gap_at_one_k_point_ev": 1.277}, "mean_of_all_stacks": {"electron_barrier_ev": 2.492, "hole_barrier_ev": 1.83, "percent_with_a_gap": 100.0}, "partly_crystallised": false, "strongest_bragg_peak_of_the_cations": 0.242, "mean_atom_of_the_channel_faces": {"bonds_to_insulator_anions": 2.0, "bonds_to_insulator_cations": 0.0, "bonds_along_the_face": 0.0, "share_with_under_four_bonds": 0.125}, "largest_force_left_ev_angstrom": 0.078, "quench_ps": 13.8, "structure_from_learned_potential": {"lattice_angstrom": [[11.782, 0.0, 0.0], [0.0, 11.782, 0.0], [0.0, 0.0, 34.364]], "sites_fractional": [["Ga", 0.968, 0.9872, 0.4263], ["In", 0.3003, 0.2567, 0.4517], ["Ga", 0.0262, 0.5239, 0.4278], ["In", 0.2399, 0.7521, 0.4318], ["Ga", 0.524, 0.9967, 0.4371], ["In", 0.7043, 0.2207, 0.4259], ["Ga", 0.4768, 0.5039, 0.4316], ["In", 0.7675, 0.7453, 0.4269], ["As", 0.1268, 0.3641, 0.391], ["As", 0.3873, 0.1203, 0.3958], ["As", 0.1085, 0.8785, 0.3868], ["As", 0.3797, 0.6354, 0.3876], ["As", 0.599, 0.3785, 0.3879], ["As", 0.8744, 0.1316, 0.3847], ["As", 0.6171, 0.8676, 0.3888], ["As", 0.8901, 0.6183, 0.3835], ["Ga", 0.0062, 0.2596, 0.3432], ["In", 0.2519, 0.0043, 0.3457], ["Ga", 0.0009, 0.7517, 0.342], ["In", 0.2456, 0.497, 0.3447], ["Ga", 0.4927, 0.2456, 0.3446], ["In", 0.7452, 0.9947, 0.3426], ["Ga", 0.4998, 0.7515, 0.3433], ["In", 0.7451, 0.4935, 0.3432], ["As", 0.1151, 0.125, 0.3], ["As", 0.385, 0.375, 0.3], ["As", 0.1151, 0.625, 0.3], ["As", 0.385, 0.875, 0.3], ["As", 0.6151, 0.125, 0.3], ["As", 0.885, 0.375, 0.3], ["As", 0.6151, 0.625, 0.3], ["As", 0.885, 0.875, 0.3], ["Ga", 0.0, 0.0, 0.2571], ["In", 0.25, 0.25, 0.2571], ["Ga", 0.0, 0.5, 0.2571], ["In", 0.25, 0.75, 0.2571], ["Ga", 0.5, 0.0, 0.2571], ["In", 0.75, 0.25, 0.2571], ["Ga", 0.5, 0.5, 0.2571], ["In", 0.75, 0.75, 0.2571], ["As", 0.1151, 0.375, 0.2143], ["As", 0.385, 0.125, 0.2143], ["As", 0.1151, 0.875, 0.2143], ["As", 0.385, 0.625, 0.2143], ["As", 0.6151, 0.375, 0.2143], ["As", 0.885, 0.125, 0.2143], ["As", 0.6151, 0.875, 0.2143], ["As", 0.885, 0.625, 0.2143], ["Ga", 0.0, 0.25, 0.1714], ["In", 0.25, 0.0, 0.1714], ["Ga", 0.0, 0.75, 0.1714], ["In", 0.25, 0.5, 0.1714], ["Ga", 0.5, 0.25, 0.1714], ["In", 0.75, 0.0, 0.1714], ["Ga", 0.5, 0.75, 0.1714], ["In", 0.75, 0.5, 0.1714], ["As", 0.1151, 0.125, 0.1286], ["As", 0.385, 0.375, 0.1286], ["As", 0.1151, 0.625, 0.1286], ["As", 0.385, 0.875, 0.1286], ["As", 0.6151, 0.125, 0.1286], ["As", 0.885, 0.375, 0.1286], ["As", 0.6151, 0.625, 0.1286], ["As", 0.885, 0.875, 0.1286], ["Ga", 0.0031, 0.9939, 0.0893], ["In", 0.264, 0.2388, 0.0848], ["Ga", 0.9973, 0.499, 0.0857], ["In", 0.2588, 0.7468, 0.0846], ["Ga", 0.4993, 0.9965, 0.0825], ["In", 0.7546, 0.248, 0.0858], ["Ga", 0.4987, 0.5031, 0.086], ["In", 0.7536, 0.7468, 0.0824], ["As", 0.1233, 0.3701, 0.0459], ["As", 0.391, 0.1189, 0.0342], ["As", 0.1119, 0.8713, 0.0452], ["As", 0.4097, 0.635, 0.037], ["As", 0.6132, 0.3756, 0.0454], ["As", 0.899, 0.1183, 0.0475], ["As", 0.6184, 0.872, 0.036], ["As", 0.8812, 0.61, 0.0375], ["Ga", 0.0233, 0.2336, 0.0048], ["In", 0.219, 0.0074, 0.9987], ["Ga", 0.0149, 0.7339, 0.0017], ["In", 0.2336, 0.5306, 0.0136], ["Ga", 0.5348, 0.249, 0.9959], ["In", 0.7426, 0.0294, 0.0043], ["Ga", 0.5467, 0.7388, 0.9827], ["In", 0.7283, 0.4884, 0.9943], ["O", 0.6981, 0.203, 0.8922], ["Pr", 0.3039, 0.1736, 0.7056], ["O", 0.4964, 0.1222, 0.7855], ["O", 0.2189, 0.0734, 0.7739], ["Hf", 0.8027, 0.2355, 0.9402], ["O", 0.4943, 0.9182, 0.4834], ["O", 0.6341, 0.6989, 0.8092], ["Pr", 0.9231, 0.6375, 0.5845], ["O", 0.9461, 0.9889, 0.8638], ["O", 0.2762, 0.3225, 0.6591], ["O", 0.3951, 0.1912, 0.5], ["O", 0.6246, 0.5067, 0.6385], ["Hf", 0.6227, 0.4319, 0.5849], ["O", 0.6621, 0.6404, 0.9679], ["O", 0.9478, 0.4702, 0.4719], ["Pr", 0.4414, 0.442, 0.6688], ["Hf", 0.9919, 0.7841, 0.6642], ["Pr", 0.3275, 0.0024, 0.5184], ["Pr", 0.7571, 0.5212, 0.6898], ["O", 0.74, 0.2103, 0.7272], ["O", 0.1538, 0.3017, 0.4819], ["Pr", 0.6764, 0.1941, 0.6639], ["Pr", 0.5773, 0.2901, 0.7579], ["O", 0.5959, 0.3766, 0.528], ["O", 0.4235, 0.779, 0.6411], ["O", 0.2893, 0.5766, 0.6408], ["Pr", 0.526, 0.6374, 0.7551], ["O", 0.5442, 0.5628, 0.4757], ["Pr", 0.0439, 0.9945, 0.7382], ["Pr", 0.6046, 0.1798, 0.5269], ["O", 0.3674, 0.5646, 0.7198], ["Pr", 0.9703, 0.2657, 0.4618], ["O", 0.0052, 0.8768, 0.6145], ["Pr", 0.3344, 0.2114, 0.9239], ["O", 0.4707, 0.3141, 0.9535], ["O", 0.4564, 0.0695, 0.9211], ["O", 0.4648, 0.5398, 0.8853], ["Pr", 0.0428, 0.4236, 0.8589], ["O", 0.9911, 0.6252, 0.8811], ["O", 0.1421, 0.6638, 0.7456], ["O", 0.8113, 0.0441, 0.9475], ["Pr", 0.812, 0.9427, 0.6011], ["Pr", 0.3034, 0.7424, 0.6977], ["Pr", 0.7361, 0.4905, 0.4944], ["Hf", 0.9839, 0.5811, 0.7475], ["Pr", 0.0957, 0.4388, 0.5286], ["Pr", 0.467, 0.9591, 0.6149], ["O", 0.9143, 0.6659, 0.702], ["O", 0.1146, 0.6335, 0.4518], ["O", 0.1859, 0.0749, 0.5672], ["O", 0.1926, 0.925, 0.9455], ["Hf", 0.3299, 0.4771, 0.8583], ["O", 0.0973, 0.1407, 0.6947], ["Pr", 0.5943, 0.3854, 0.8899], ["Pr", 0.2366, 0.4662, 0.7624], ["O", 0.136, 0.8626, 0.6836], ["Pr", 0.3357, 0.1985, 0.8142], ["O", 0.3441, 0.6264, 0.5356], ["O", 0.6586, 0.9887, 0.6489], ["O", 0.0643, 0.516, 0.8004], ["O", 0.4642, 0.3748, 0.5975], ["O", 0.0095, 0.0624, 0.4716], ["O", 0.8437, 0.3348, 0.6656], ["O", 0.8528, 0.4614, 0.7477], ["O", 0.7407, 0.8075, 0.8879], ["Pr", 0.7416, 0.9102, 0.5036], ["Pr", 0.1159, 0.0118, 0.8312], ["O", 0.9615, 0.1302, 0.7814], ["O", 0.4382, 0.809, 0.7436], ["O", 0.6873, 0.273, 0.5973], ["O", 0.07, 0.443, 0.7179], ["O", 0.6398, 0.8394, 0.5684], ["Pr", 0.3481, 0.9178, 0.9013], ["O", 0.5658, 0.5927, 0.5661], ["Pr", 0.6054, 0.7047, 0.622], ["O", 0.4837, 0.7954, 0.9385], ["O", 0.9337, 0.1996, 0.9026], ["O", 0.2056, 0.525, 0.8921], ["Pr", 0.6415, 0.003, 0.8991], ["O", 0.8141, 0.7498, 0.6322], ["Pr", 0.5474, 0.9386, 0.7929], ["O", 0.1166, 0.1407, 0.9743], ["O", 0.9129, 0.3019, 0.9779], ["O", 0.7063, 0.0096, 0.8366], ["Pr", 0.8842, 0.3037, 0.5954], ["Pr", 0.565, 0.7033, 0.8731], ["Pr", 0.1131, 0.0314, 0.6356], ["O", 0.2189, 0.3638, 0.8278], ["O", 0.4012, 0.317, 0.8715], ["O", 0.2186, 0.8487, 0.4835], ["O", 0.9707, 0.2688, 0.5329], ["O", 0.7256, 0.897, 0.765], ["O", 0.1893, 0.8299, 0.8638], ["Pr", 0.8398, 0.1657, 0.8399], ["Pr", 0.7669, 0.5161, 0.8128], ["O", 0.8791, 0.8745, 0.4498], ["Pr", 0.8242, 0.6618, 0.9197], ["O", 0.2585, 0.0925, 0.8708], ["O", 0.9105, 0.9228, 0.6902], ["O", 0.6679, 0.1781, 0.9808], ["O", 0.766, 0.0632, 0.5436], ["Pr", 0.5058, 0.7343, 0.5206], ["O", 0.6389, 0.0865, 0.4595], ["O", 0.737, 0.3992, 0.9416], ["O", 0.1327, 0.6389, 0.9824], ["O", 0.3554, 0.3073, 0.7541], ["O", 0.4634, 0.0988, 0.5687], ["O", 0.5962, 0.4655, 0.7237], ["O", 0.3688, 0.4181, 0.4563], ["O", 0.0637, 0.6548, 0.6334], ["O", 0.3744, 0.8563, 0.5624], ["O", 0.6156, 0.3893, 0.816], ["O", 0.8778, 0.3623, 0.8347], ["Pr", 0.0036, 0.0744, 0.5399], ["O", 0.0768, 0.6545, 0.5449], ["O", 0.7875, 0.4845, 0.5639], ["O", 0.0131, 0.4541, 0.5948], ["O", 0.9711, 0.7866, 0.9524], ["O", 0.0348, 0.871, 0.7939], ["O", 0.7698, 0.2981, 0.4751], ["O", 0.2467, 0.3846, 0.5623], ["O", 0.7122, 0.5599, 0.8768], ["Pr", 0.9269, 0.279, 0.7283], ["Pr", 0.8281, 0.8457, 0.8201], ["Pr", 0.1366, 0.704, 0.9175], ["O", 0.9021, 0.6709, 0.7902], ["O", 0.6405, 0.6898, 0.6964], ["Pr", 0.3239, 0.2318, 0.5949], ["Pr", 0.1258, 0.706, 0.8132], ["Pr", 0.2577, 0.7, 0.5874], ["Pr", 0.729, 0.862, 0.7021], ["Pr", 0.0371, 0.7783, 0.494], ["O", 0.9098, 0.8715, 0.5376], ["O", 0.5055, 0.2478, 0.6874], ["O", 0.7386, 0.7071, 0.4861], ["O", 0.9434, 0.1101, 0.6059], ["Pr", 0.996, 0.0114, 0.9286], ["O", 0.3189, 0.0694, 0.645], ["Pr", 0.1316, 0.4675, 0.6503], ["O", 0.4987, 0.8933, 0.8569], ["O", 0.3246, 0.5808, 0.812], ["Pr", 0.406, 0.4458, 0.5236]]}, "structure_after_r2scan": {"lattice_angstrom": [[11.782, 0.0, 0.0], [0.0, 11.782, 0.0], [0.0, 0.0, 34.364]], "sites_fractional": [["Ga", 0.9708, 0.9892, 0.4266], ["In", 0.3032, 0.2582, 0.4539], ["Ga", 0.0262, 0.525, 0.4285], ["In", 0.2372, 0.7567, 0.4323], ["Ga", 0.5258, 0.9998, 0.4381], ["In", 0.7053, 0.2214, 0.4261], ["Ga", 0.4812, 0.5029, 0.4328], ["In", 0.7707, 0.747, 0.4278], ["As", 0.1264, 0.3644, 0.391], ["As", 0.3896, 0.1243, 0.3958], ["As", 0.1096, 0.8812, 0.3858], ["As", 0.3806, 0.637, 0.3891], ["As", 0.5983, 0.3771, 0.3873], ["As", 0.8758, 0.1328, 0.3843], ["As", 0.6181, 0.8679, 0.3893], ["As", 0.8906, 0.6195, 0.3835], ["Ga", 0.0066, 0.26, 0.3436], ["In", 0.2549, 0.0067, 0.3462], ["Ga", 0.0016, 0.7525, 0.3424], ["In", 0.2468, 0.4988, 0.3458], ["Ga", 0.4927, 0.245, 0.3447], ["In", 0.7459, 0.9954, 0.3434], ["Ga", 0.5, 0.7514, 0.344], ["In", 0.7457, 0.4937, 0.344], ["As", 0.1151, 0.125, 0.3], ["As", 0.385, 0.375, 0.3], ["As", 0.1151, 0.625, 0.3], ["As", 0.385, 0.875, 0.3], ["As", 0.6151, 0.125, 0.3], ["As", 0.885, 0.375, 0.3], ["As", 0.6151, 0.625, 0.3], ["As", 0.885, 0.875, 0.3], ["Ga", 0.0, 0.0, 0.2571], ["In", 0.25, 0.25, 0.2571], ["Ga", 0.0, 0.5, 0.2571], ["In", 0.25, 0.75, 0.2571], ["Ga", 0.5, 0.0, 0.2571], ["In", 0.75, 0.25, 0.2571], ["Ga", 0.5, 0.5, 0.2571], ["In", 0.75, 0.75, 0.2571], ["As", 0.1151, 0.375, 0.2143], ["As", 0.385, 0.125, 0.2143], ["As", 0.1151, 0.875, 0.2143], ["As", 0.385, 0.625, 0.2143], ["As", 0.6151, 0.375, 0.2143], ["As", 0.885, 0.125, 0.2143], ["As", 0.6151, 0.875, 0.2143], ["As", 0.885, 0.625, 0.2143], ["Ga", 0.0, 0.25, 0.1714], ["In", 0.25, 0.0, 0.1714], ["Ga", 0.0, 0.75, 0.1714], ["In", 0.25, 0.5, 0.1714], ["Ga", 0.5, 0.25, 0.1714], ["In", 0.75, 0.0, 0.1714], ["Ga", 0.5, 0.75, 0.1714], ["In", 0.75, 0.5, 0.1714], ["As", 0.1151, 0.125, 0.1286], ["As", 0.385, 0.375, 0.1286], ["As", 0.1151, 0.625, 0.1286], ["As", 0.385, 0.875, 0.1286], ["As", 0.6151, 0.125, 0.1286], ["As", 0.885, 0.375, 0.1286], ["As", 0.6151, 0.625, 0.1286], ["As", 0.885, 0.875, 0.1286], ["Ga", 0.0035, 0.9933, 0.0885], ["In", 0.263, 0.2397, 0.0839], ["Ga", 0.9987, 0.4985, 0.085], ["In", 0.259, 0.7468, 0.0837], ["Ga", 0.4979, 0.9967, 0.0815], ["In", 0.7538, 0.2487, 0.0854], ["Ga", 0.4995, 0.503, 0.085], ["In", 0.754, 0.7456, 0.0817], ["As", 0.1216, 0.3695, 0.0445], ["As", 0.3895, 0.1197, 0.0332], ["As", 0.1119, 0.8712, 0.044], ["As", 0.4109, 0.6364, 0.0364], ["As", 0.6154, 0.3773, 0.0444], ["As", 0.8968, 0.1176, 0.0472], ["As", 0.6166, 0.8693, 0.0354], ["As", 0.8829, 0.6087, 0.037], ["Ga", 0.017, 0.2342, 0.0034], ["In", 0.2169, 0.0072, 0.9964], ["Ga", 0.0158, 0.7333, 0.0006], ["In", 0.2355, 0.5297, 0.0122], ["Ga", 0.5348, 0.2515, 0.9948], ["In", 0.7398, 0.0279, 0.0036], ["Ga", 0.5561, 0.7374, 0.9793], ["In", 0.7366, 0.4828, 0.9923], ["O", 0.698, 0.202, 0.8908], ["Pr", 0.3088, 0.1773, 0.7033], ["O", 0.4878, 0.1222, 0.7801], ["O", 0.2109, 0.0744, 0.7773], ["Hf", 0.7968, 0.2332, 0.9394], ["O", 0.4973, 0.915, 0.4825], ["O", 0.6371, 0.6845, 0.8056], ["Pr", 0.9328, 0.63, 0.5895], ["O", 0.9505, 0.9924, 0.8631], ["O", 0.2812, 0.3203, 0.6571], ["O", 0.4021, 0.1745, 0.4962], ["O", 0.6245, 0.5064, 0.6372], ["Hf", 0.6295, 0.4273, 0.5847], ["O", 0.6755, 0.642, 0.9674], ["O", 0.951, 0.4761, 0.4734], ["Pr", 0.4455, 0.4429, 0.6676], ["Hf", 0.0078, 0.7877, 0.6674], ["Pr", 0.3309, 0.9977, 0.5196], ["Pr", 0.7563, 0.5221, 0.688], ["O", 0.7372, 0.2178, 0.7265], ["O", 0.1545, 0.3066, 0.4805], ["Pr", 0.6785, 0.1913, 0.6636], ["Pr", 0.5754, 0.2911, 0.7562], ["O", 0.6037, 0.3743, 0.5277], ["O", 0.4251, 0.7791, 0.6395], ["O", 0.3006, 0.5724, 0.6379], ["Pr", 0.5338, 0.6426, 0.7497], ["O", 0.5543, 0.5665, 0.4745], ["Pr", 0.0462, 0.0077, 0.7397], ["Pr", 0.6033, 0.1781, 0.5272], ["O", 0.3669, 0.5657, 0.7191], ["Pr", 0.9693, 0.2684, 0.4623], ["O", 0.0107, 0.8672, 0.6159], ["Pr", 0.3431, 0.2079, 0.9208], ["O", 0.4742, 0.3169, 0.9523], ["O", 0.4653, 0.0642, 0.9208], ["O", 0.4656, 0.5413, 0.8821], ["Pr", 0.0439, 0.4343, 0.8564], ["O", 0.994, 0.6297, 0.8782], ["O", 0.1377, 0.6694, 0.7429], ["O", 0.8039, 0.0377, 0.9464], ["Pr", 0.8174, 0.9379, 0.5997], ["Pr", 0.3101, 0.7448, 0.6966], ["Pr", 0.7414, 0.4947, 0.4969], ["Hf", 0.982, 0.5861, 0.7455], ["Pr", 0.0959, 0.4368, 0.5299], ["Pr", 0.4704, 0.9614, 0.6157], ["O", 0.905, 0.6762, 0.7018], ["O", 0.112, 0.6393, 0.45], ["O", 0.1896, 0.0728, 0.5672], ["O", 0.1944, 0.9239, 0.9431], ["Hf", 0.3263, 0.4784, 0.8585], ["O", 0.1053, 0.1441, 0.6934], ["Pr", 0.5969, 0.3867, 0.8863], ["Pr", 0.236, 0.4714, 0.7617], ["O", 0.1492, 0.8685, 0.684], ["Pr", 0.3322, 0.2008, 0.8119], ["O", 0.3484, 0.6324, 0.5338], ["O", 0.6631, 0.9859, 0.6485], ["O", 0.0605, 0.5164, 0.7971], ["O", 0.4691, 0.3729, 0.5954], ["O", 0.0089, 0.0689, 0.4708], ["O", 0.8451, 0.3368, 0.6643], ["O", 0.8508, 0.4663, 0.7463], ["O", 0.7437, 0.8103, 0.8832], ["Pr", 0.7458, 0.9158, 0.5031], ["Pr", 0.1273, 0.9973, 0.8341], ["O", 0.9518, 0.1408, 0.7776], ["O", 0.4412, 0.8153, 0.7418], ["O", 0.6914, 0.27, 0.5981], ["O", 0.0711, 0.4472, 0.7167], ["O", 0.6467, 0.8375, 0.5647], ["Pr", 0.3573, 0.9155, 0.9001], ["O", 0.5709, 0.5864, 0.563], ["Pr", 0.6073, 0.7023, 0.6189], ["O", 0.4944, 0.7927, 0.935], ["O", 0.9327, 0.1961, 0.9048], ["O", 0.2068, 0.5243, 0.8946], ["Pr", 0.6458, 0.0007, 0.895], ["O", 0.8056, 0.7456, 0.629], ["Pr", 0.549, 0.9426, 0.7897], ["O", 0.1095, 0.1388, 0.9733], ["O", 0.9018, 0.305, 0.9795], ["O", 0.7096, 0.0157, 0.8322], ["Pr", 0.8875, 0.2994, 0.5959], ["Pr", 0.5695, 0.7008, 0.8681], ["Pr", 0.1163, 0.0302, 0.6359], ["O", 0.2168, 0.3662, 0.8275], ["O", 0.4027, 0.3168, 0.8695], ["O", 0.2118, 0.855, 0.4839], ["O", 0.9719, 0.2705, 0.5324], ["O", 0.7218, 0.8907, 0.762], ["O", 0.1963, 0.8246, 0.863], ["Pr", 0.8472, 0.1663, 0.8398], ["Pr", 0.7691, 0.5144, 0.8112], ["O", 0.8849, 0.8741, 0.4499], ["Pr", 0.8249, 0.6692, 0.9166], ["O", 0.2723, 0.0878, 0.869], ["O", 0.9214, 0.9263, 0.6896], ["O", 0.6671, 0.1772, 0.9813], ["O", 0.7628, 0.0652, 0.5445], ["Pr", 0.515, 0.7356, 0.5195], ["O", 0.6449, 0.085, 0.4604], ["O", 0.733, 0.396, 0.9397], ["O", 0.135, 0.6408, 0.982], ["O", 0.3534, 0.3122, 0.7527], ["O", 0.4647, 0.1005, 0.5685], ["O", 0.5958, 0.4661, 0.7214], ["O", 0.3786, 0.4158, 0.4589], ["O", 0.0707, 0.651, 0.6383], ["O", 0.3834, 0.8561, 0.5631], ["O", 0.6195, 0.3855, 0.8147], ["O", 0.8777, 0.3625, 0.8356], ["Pr", 0.0093, 0.0769, 0.5394], ["O", 0.0776, 0.6507, 0.5458], ["O", 0.7963, 0.4832, 0.5655], ["O", 0.0225, 0.4458, 0.5972], ["O", 0.9711, 0.7862, 0.9514], ["O", 0.0322, 0.8755, 0.7925], ["O", 0.7726, 0.3072, 0.4724], ["O", 0.2564, 0.3778, 0.5574], ["O", 0.7145, 0.5591, 0.8756], ["Pr", 0.9248, 0.2863, 0.7275], ["Pr", 0.8323, 0.8509, 0.8165], ["Pr", 0.1358, 0.7056, 0.9165], ["O", 0.9063, 0.6735, 0.7899], ["O", 0.6391, 0.6897, 0.693], ["Pr", 0.3284, 0.2313, 0.5946], ["Pr", 0.12, 0.7049, 0.8116], ["Pr", 0.2668, 0.7019, 0.5875], ["Pr", 0.7406, 0.8557, 0.6989], ["Pr", 0.0356, 0.775, 0.4958], ["O", 0.917, 0.8844, 0.5375], ["O", 0.506, 0.2461, 0.6853], ["O", 0.7449, 0.7094, 0.4867], ["O", 0.9476, 0.1066, 0.6051], ["Pr", 0.9916, 0.0118, 0.9285], ["O", 0.3224, 0.0668, 0.6442], ["Pr", 0.1405, 0.4656, 0.6513], ["O", 0.5019, 0.8905, 0.8537], ["O", 0.3073, 0.5865, 0.8136], ["Pr", 0.4158, 0.4539, 0.5266]]}, "definitions": "The barrier for holes is the channel's valence edge less the insulator's, and that for electrons is the insulator's conduction edge less the channel's. By our own rule, the glass's valence edge passes over one filled level for every 20 anions, which in oxides usually puts it 0.2 to 0.7 eV under the highest, and with nitrogen can put it further. Its conduction edge passes over up to as many empty levels that are spread over fewer than ten atoms.", "run_times": ["r²SCAN and HSE06 on the channel's crystal in our DFT code (8 atoms): 279 s on 16 vCPUs (AMD EPYC).", "melt, quench and vibrations of the glass with PET-MAD, 6 runs (97 atoms): 2,466 to 2,612 s each on 4 vCPUs (AMD EPYC).", "r²SCAN relaxation of the glass in our DFT code, 6 runs (97 atoms): 261 to 1,078 s each on 16 vCPUs (AMD EPYC, Intel Xeon).", "levels of the glass in our DFT code, once with HSE06 and twice with dielectric-dependent PBE0, 6 runs (97 atoms): 232 to 570 s each on 16 vCPUs (AMD EPYC, Intel Xeon).", "melt and quench of the insulator on the channel with PET-MAD, 10 runs (230 atoms): 628 to 1,775 s each on 16 vCPUs (AMD EPYC, Intel Xeon).", "r²SCAN relaxation of the stack in our DFT code, 10 runs (230 atoms): 394 to 1,621 s each on 16 vCPUs (AMD EPYC, Intel Xeon)."]}